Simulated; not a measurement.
{"formula": "Mg4ZnSe5", "space_group": "R3m", "property": "refractive index and optical absorption", "method": {"name": "r²SCAN+rVV10 by independent particles, moved to HSE06's gap, without excitons, local fields, phonons or spin–orbit coupling", "program": "dft", "known_error": "In our tests on 54 crystals with direct gaps over 1.2 eV, it missed the refractive index measured below the gap by 3% on average, while Abbe numbers were about a quarter too high, and absorption near the edge was often only half the measured."}, "notes": ["The onsets share the error of HSE06's gap. In our tests on 150 semiconductors to which it gave 1 to 4 eV, HSE06 missed the measured gap by 0.3 eV on average, and was up to about 1 eV too narrow in ionic ones.", "The remaining notes are on the crystal's structure and ground state.", "The gap in r²SCAN+rVV10 is typically 20 to 30% too narrow, by our tests."], "caution": "Some of these results are doubtful; see the notes after them.", "structure": {"cell": {"a": 4.146, "c": 50.948}, "sites": [["Mg", "3a", 0, 0, 0], ["Mg", "3a", 0, 0, 0.1979], ["Mg", "3a", 0, 0, 0.4011], ["Mg", "3a", 0, 0, 0.5989], ["Zn", "3a", 0, 0, 0.7994], ["Se", "3a", 0, 0, 0.1475], ["Se", "3a", 0, 0, 0.3508], ["Se", "3a", 0, 0, 0.5486], ["Se", "3a", 0, 0, 0.7514], ["Se", "3a", 0, 0, 0.9497]], "relaxed_in": "r²SCAN+rVV10", "starting_structure": "a calculated one from the Alexandria database"}, "values": {"refractive_index_at_long_wavelengths": 2.15, "electronic_permittivity": 4.64, "refractive_index_at_589_nm": 2.25, "refractive_index_at_589_nm_by_polarisation": {"across c": 2.26, "along c": 2.23}, "birefringence_at_long_wavelengths": 0.014, "birefringence_at_589_nm": 0.024, "abbe_number": 15, "onset_of_direct_absorption_at_1_per_μm_eV": 3.08, "onset_above_band_gap_eV": 0.02, "onset_of_direct_absorption_at_10_per_μm_eV": 4.46, "direct_absorption_at_589_nm_per_μm": 0, "efficiency_of_an_ideal_solar_cell_0.5_μm_thick_by_direct_absorption_percent": 3.7}, "ground_state": {"method": "r²SCAN+rVV10", "program": "dft", "energy_above_hull_meV_per_atom": 30, "magnetic_order": "none"}, "notes_on_the_results": {"notes": ["Every transition is moved up by 0.51 eV, which makes the least direct gap 3.05 eV, as in HSE06. That is also its band gap.", "The transition across r²SCAN+rVV10's least direct gap, at Γ, is allowed: its Kane energy 2|p|²/m is 7.6 eV, as a mean over polarisations (11 across c and 0.00 along c). That is summed over the 2 transitions within about 0.03 eV of the lowest. Another strong transition lies only 0.14 eV higher, and isn't counted.", "Some polarisation reaches 1 per μm at 3.06 eV, and at 3.22 eV all of them do, a spread of 0.16 eV. By axis, it is first reached at 3.06 eV across c and 3.22 eV along c.", "Up to 10 eV, the mean ε₂, smoothed, has peaks of 11 at 6.4 eV and 8.3 at 8.3 eV.", "Sunlight (AM1.5G) offers 1.6 mA/cm² above the band gap of 3.05 eV, of which a film 500 nm thick on a mirror, with no reflection at its front, absorbs 1.5. With only the radiative loss of a perfect absorber with that gap, a film's efficiency would be 3.7%.", "Spin–orbit coupling, which is left out, narrows the least direct gap by 0.13 eV, and may move the onsets by as much."]}, "run_times": {"this_property": ["HSE06 single point (10 atoms, 49 k-points): 53 s on 16 vCPUs (AMD EPYC).", "r²SCAN+rVV10 single point with independent-particle optics, 2 runs (10 atoms, 100 k-points): 27 s (1 k-point for the optics, 21 empty bands) and 3.0 min (47 empty bands) on 4 vCPUs (AMD EPYC).", "Together these used 28 vCPU-minutes."]}}